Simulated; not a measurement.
{"formula": "LaAcPa2O8", "space_group": "I-4m2", "property": "effective masses", "method": {"name": "r²SCAN without spin–orbit coupling or phonons, as the bare bands' conductivity masses, averaged over each edge's carriers at 300 K", "program": "The DFT code and BoltzTraP2 26.3.1", "known_error": "We have no test on f bands, whose masses depend strongly on the functional."}, "notes": ["A carrier's mass is the harmonic mean over directions.", "The distance to the next band is the least at one k-point, among the states within 0.1 eV of the edge.", "In reality an actinide's 5f bands are much changed by spin–orbit coupling and by correlation, which are left out, so the figures for any edge that is made of them are only a rough guide.", "Coordinates of k are in the reciprocal axes of the conventional cell.", "The remaining notes are on the crystal's structure and ground state.", "Few compounds of Pa have been made, so a missing competing phase is likelier than usual.", "Where empty 5f levels set the gap, that in r²SCAN can be far narrower than a hybrid functional's, and we haven't tested it against measurement.", "With spin–orbit coupling a gap in r²SCAN is usually too narrow, so it needn't be nearer the real one than the gap without."], "structure": {"cell": {"a": 5.622, "c": 10.935}, "sites": [["La", "2a", 0, 0, 0], ["Ac", "2c", 0, 0.5, 0.25], ["Pa", "2b", 0, 0, 0.5], ["Pa", "2d", 0, 0.5, 0.75], ["O", "16j", 0.2221, 0.2531, 0.6236]], "relaxed_in": "r²SCAN", "starting_structure": "a calculated one from the Alexandria database"}, "values": {"electron_mass_mₑ": 2.8, "electron_masses_by_direction_mₑ": {"in the ab plane": 2.5, "along c": 3.9}, "electron_density_of_states_mass_mₑ": 7.1, "effective_density_of_conduction_states_at_300_K_per_cm3": 4.7e+20, "conduction_bottom_at": "zone-boundary point k = (0.5, 0, 0.5)", "distance_to_the_next_conduction_band_eV": 0.09, "hole_mass_mₑ": 1.4, "hole_masses_by_direction_mₑ": {"in the ab plane": 0.99, "along c": 6.9}, "hole_density_of_states_mass_mₑ": 4.1, "effective_density_of_valence_states_at_300_K_per_cm3": 2.1e+20, "valence_top_at": "near k = (0.49, 0, 0)", "distance_to_the_next_valence_band_eV": 0.2}, "ground_state": {"method": "r²SCAN", "program": "dft", "energy_above_hull_meV_per_atom": 50, "magnetic_order": "none"}, "run_times": {"this_property": ["r²SCAN single point with band energies, 2 runs (12 atoms, 75 k-points): 18 s (bands at 1 k-point) and 45 s (bands at 38 k-points) on 4 vCPUs (Intel Xeon).", "r²SCAN single point with band energies, 4 runs (12 atoms, 75 k-points): from 24 s (bands at 196 k-points) to 46 s (bands at 320 k-points) on 16 vCPUs (Intel Xeon), summing to 2.4 min.", "BoltzTraP2, band interpolation and Boltzmann transport (12 atoms, 8 bands, 472 irreducible k-points): 8 s on 4 vCPUs (Intel Xeon).", "Together these used 43 vCPU-minutes."]}}